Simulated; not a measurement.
{"formula": "KLi3B4O8", "space_group": "R-3", "property": "lattice thermal conductivity", "of": {"temperature_K": 600}, "method": {"name": "the phonons' Boltzmann equation with three-phonon, four-phonon and isotope scattering, and wave-like tunnelling between branches, on forces from r²SCAN", "program": "The DFT code, phono3py 4.13 and FourPhonon 1.3, with our own scripts for the force constants", "known_error": "In our test of r²SCAN near 300 K on 7 crystals with such strongly damped phonons, it was typically a factor of 1.4 from the measured value, and mostly too low."}, "notes": ["The conductivity is a mean over directions, for the perfect lattice as it is at 0 K, whether or not that survives to this temperature.", "The force constants were fitted to the forces in 48 randomly displaced supercells, with Born charges found by perturbation theory with r²SCAN.", "The strongest bonds set the cubic forces' share, which says little of a loosely held atom.", "The carriers' medians are weighted by the heat that each mode carries, and that of the free path needn't be the product of the other two. These medians follow whichever modes still carry the heat, so more scattering can raise them.", "Branches are counted from the lowest at each wavevector.", "The phonons' mesh has 225 wavevectors, and a listed mode's share of the heat is that of all its equivalent wavevectors together. The modes nearest Γ also stand for the longer waves that the mesh misses, so their shares, and those of the lowest frequencies, depend on the mesh. The four-phonon rates are sampled at random, so the lifetime and share of a mode that is scattered mostly that way can be far off.", "Tunnelling between branches is in the conductivity, and is left out of the shares of the heat and of the medians.", "An element's sites are numbered in the order in which the structure lists them.", "Wavevectors q are in the reciprocal axes of the conventional cell.", "The remaining notes are on the crystal's structure and ground state.", "The gap in r²SCAN is typically 20 to 30% too narrow, by our tests."], "caution": "Some of these results are doubtful; see the notes after them.", "values": {"conductivity_W_per_m_K": 1.5, "conductivity_by_axis_W_per_m_K": {"a": 1.6, "b": 1.6, "c": 1.4}, "isotopically_pure_conductivity_W_per_m_K": 1.5, "conductivity_in_100_nm_grains_W_per_m_K": 1.4, "conductivity_by_axis_within_one_100_nm_grain_W_per_m_K": {"a": 1.5, "b": 1.5, "c": 1.2}, "frequency_below_which_heat_is_carried_in_100_nm_grains_cm-1": {"50%": 58, "90%": 183}, "percent_of_heat_by_the_lowest_three_branches_in_100_nm_grains": 76, "lattice_thermal_diffusivity_mm2_per_s": 0.44, "isochoric_heat_capacity_MJ_per_m3_K": 3.41, "heat_carriers": {"median_free_path_nm": 13, "median_speed_km_per_s": 3.6, "median_lifetime_ps": 2.7, "percent_of_heat_capacity_that_carries_half_the_heat": 0.22}, "frequency_below_which_heat_is_carried_cm-1": {"50%": 58, "90%": 152}, "percent_of_heat_by_frequency_cm-1": {"0 to 50": 39, "50 to 100": 44, "100 to 150": 7, "150 to 200": 2, "200 to 250": 1, "250 to 300": 1, "300 to 350": 1, "350 to 400": 0, "over 400": 5}, "percent_of_heat_by_branch": {"1": 28, "2": 30, "3": 22, "4": 2, "5": 2, "6": 1, "7 to 144": 16}, "modes_that_carry_the_most_heat": [{"branch": 3, "at": "q = (1/5, 0, 0)", "equivalent_wavevectors": 6, "frequency_cm-1": 58, "speed_km_per_s": 6.4, "lifetime_ps": 2.8, "percent_of_heat": 7.0}, {"branch": 2, "at": "q = (1/5, 0, 0)", "equivalent_wavevectors": 6, "frequency_cm-1": 34, "speed_km_per_s": 4.1, "lifetime_ps": 6.2, "percent_of_heat": 6.5}, {"branch": 1, "at": "q = (1/5, 0, 0)", "equivalent_wavevectors": 6, "frequency_cm-1": 31, "speed_km_per_s": 3.5, "lifetime_ps": 7.4, "percent_of_heat": 5.7}, {"branch": 3, "at": "q = (0, 0, 1/3)", "equivalent_wavevectors": 2, "frequency_cm-1": 37, "speed_km_per_s": 6.2, "lifetime_ps": 11, "percent_of_heat": 5.5}, {"branch": 3, "at": "q = (0, 1/5, 1/3)", "equivalent_wavevectors": 6, "frequency_cm-1": 66, "speed_km_per_s": 5.4, "lifetime_ps": 2.9, "percent_of_heat": 4.1}, {"branch": 3, "at": "q = (1/5, 0, 1/3)", "equivalent_wavevectors": 6, "frequency_cm-1": 66, "speed_km_per_s": 5.7, "lifetime_ps": 2.4, "percent_of_heat": 3.8}, {"branch": 1, "at": "q = (1/5, 0, 1/3)", "equivalent_wavevectors": 6, "frequency_cm-1": 39, "speed_km_per_s": 3.7, "lifetime_ps": 5.6, "percent_of_heat": 3.8}, {"branch": 2, "at": "q = (1/5, 0, 1/3)", "equivalent_wavevectors": 6, "frequency_cm-1": 40, "speed_km_per_s": 3.8, "lifetime_ps": 4.7, "percent_of_heat": 3.5}], "heat_capacity_weighted_anharmonic_linewidth_percent_of_frequency": 6.8, "that_linewidth_without_four_phonon_scattering_percent": 3.9, "cubic_forces_at_classical_thermal_displacements_percent_of_harmonic": 18, "four_phonon_percent_of_heat_carrying_phonons_scattering": 21, "tunnelling_percent_of_conductivity": 51}, "structure": {"cell": {"a": 9.192, "c": 19.75}, "sites": [["K", "3a", 0, 0, 0], ["K", "6c", 0, 0, 0.3252], ["Li", "3b", 0, 0, 0.5], ["Li", "6c", 0, 0, 0.1685], ["Li", "18f", 0.0205, 0.4072, 0.7176], ["B", "18f", 0.0034, 0.5949, 0.4207], ["B", "18f", 0.0106, 0.5047, 0.1662], ["O", "18f", -0.0004, 0.7833, 0.5346], ["O", "18f", 0.005, 0.5076, 0.3669], ["O", "18f", 0.0518, 0.8158, 0.1138], ["O", "18f", 0.047, 0.2285, 0.2156]], "relaxed_in": "r²SCAN", "starting_structure": "a measured one from the Crystallography Open Database"}, "ground_state": {"method": "r²SCAN", "program": "dft", "energy_above_hull_meV_per_atom": 0, "magnetic_order": "none"}, "notes_on_the_results": {"notes": ["The conductivity would be 15% higher without four-phonon scattering, and unchanged in the relaxation-time approximation.", "Our own correction for the longest sound waves, which phono3py's mesh samples poorly, gives 10% of the conductivity.", "The grains' walls are taken to scatter every phonon. The conductivity in grains includes 0.77 W/(m K) of tunnelling, which was calculated again with the walls' scattering added to the modes' widths. The values by axis within one grain include tunnelling.", "Tunnelling isn't calculated again for the mean values without four-phonon scattering and with one isotope of each element, but is held at 0.77 W/(m K).", "By the fitted force constants, the lowest optical mode at Γ is 85 cm⁻¹, moving the atoms mostly along c, with 86% of its kinetic energy on K (86% on K2); and the lowest mode of the waves that double the cell, at q = (1/2, 0, 1/2), is 66 cm⁻¹, with 44% of its kinetic energy on O (14% on O4 and 12% on O2), 39% on K (26% on K2 and 13% on K1) and 11% on B. A mode can be low because its atoms are heavy, so these shares needn't show which atom is held most loosely.", "At 600 K its phonons are strongly damped. Heat then also shifts their frequencies, which is left out, and can change the value by a third or more.", "A separate calculation of its harmonic spectrum, by frozen waves, found no imaginary mode at its own wavevectors."]}, "run_times": {"this_property": ["Drawing of randomly displaced supercells: 9 s on 4 vCPUs (AMD EPYC).", "r²SCAN single point, 52 runs: from 6 s (144 atoms, 2 k-points) to 65 s (240 atoms, 4 k-points) on 16 vCPUs, summing to 17 min.", "r²SCAN DFPT permittivity and Born charges with their ground state (48 atoms, 3×3×3 k-mesh, further k-points of its own for the field's response): 23 s on 16 vCPUs (AMD EPYC).", "phono3py and FourPhonon, phonon Boltzmann transport with three-phonon scattering and randomly sampled four-phonon processes, after a fit of force constants to given forces (48 atoms, 225 three-phonon q-points): 28 min on 16 vCPUs (AMD EPYC).", "Together these used 12 vCPU-hours."]}}